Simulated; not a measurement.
{"material": "Si₀.₀₆₂₅Ge₀.₉₃₇₅/Si₀.₆₂₅Ge₀.₃₇₅ on Si₀.₂₅Ge₀.₇₅(001)", "family": "junctions of silicon, germanium and tin", "design": {"substrate": "Si0.25Ge0.75", "face": "001", "first": "Si0.0625Ge0.9375", "second": "Si0.625Ge0.375"}, "junction": "Si₀.₀₆₂₅Ge₀.₉₃₇₅/Si₀.₆₂₅Ge₀.₃₇₅ on Si₀.₂₅Ge₀.₇₅(001)", "substrate": "Si0.25Ge0.75", "face": "001", "method": "VASP. Each layer is strained to the substrate's lattice and relaxed in r²SCAN+rVV10. Its band edges are HSE06's, plus the shift that spin–orbit coupling gives the valence edge in r²SCAN. A superlattice of the two, relaxed in r²SCAN, lines them up. An alloy's conduction edge is the centre of its lowest unfolded valley. Its valence edge comes from the centre of its cell's three top levels, split again by the standard three-band formula, with its parents' calculated splitting under this strain and the cell's own strength of spin–orbit coupling.", "check_against_measurements": {"summary": "Against 19 measured junctions on (001), the barrier for holes missed by 0.10 eV on average, which passed narrowly. Most were measured by only one laboratory each, 17 have pure silicon as one side, and only three differ in tin, by up to 10%. The four barriers for electrons all join silicon to alloys with at most 35% germanium, so those in germanium-rich or tin alloys are unchecked, as are junctions of germanium with its tin alloys, the (110) face and the gaps.", "properties": {"barrier for holes": {"bar": "met", "least_change_taken_as_resolved": "0.2 eV"}, "barrier for electrons": {"bar": "missed, with only four measured junctions against the six needed, though those were 0.05 eV off on average", "least_change_taken_as_resolved": "0.2 eV"}}}, "limits": "The atoms are at rest and the interfaces abrupt. Each layer is taken as coherent and uniform, whether or not it could be grown so. This method's gaps are mostly too small, by up to about 0.3 eV in cubic III–V compounds, 0.5 in cubic II–VI ones and 0.9 in ZnO, so it can close a narrow gap that is really open. Against the centre of the top levels in cells of 256 atoms, in r²SCAN without spin–orbit coupling, an alloy's valence edge was mostly within 0.04 eV, but up to 0.12 too low in alloys of very unlike anions, whose highest, partly localised level lay up to 0.18 above it. The small cell also mixes the valleys, so the conduction edge can lie 0.3 eV above the cell's lowest level, and is then uncertain by about 0.1.", "definition": "A barrier is the step in energy that a carrier meets in passing from the first layer into the second, as the mean of the superlattice's two interfaces. For electrons it is the second layer's conduction edge less the first's, and for holes the first layer's valence edge less the second's.", "barriers_eV": {"HSE06": {"electrons": -0.426, "holes": 0.339}, "HSE06 with spin–orbit coupling": {"electrons": -0.426, "holes": 0.413}}, "alignment_as_calculated": "of type II, with electrons in the second layer and holes in the first, whose edges lie 0.35 eV apart", "first_layer": {"material": "Si0.0625Ge0.9375", "cell": "one special quasirandom structure of 32 atoms", "unstrained_a_by_Vegards_law_A": 5.637, "mean_strain_in_plane_percent": -0.73, "strain_along_growth_axis_percent": 0.51, "mean_tensile_stress_in_plane_GPa": -1.1, "mean_bond_lengths_A": {"Ge–Ge": 2.438, "Si–Ge": 2.4}, "band_gap_eV": {"HSE06": 0.87, "HSE06 with spin–orbit coupling": 0.778}, "HSE06_valleys_above_conduction_edge_eV": {"L": [0.0, 0.0, 0.0, 0.0], "Δ": [0.09, 0.08, 0.19], "X": [0.27, 0.25, 0.33], "Γ": [0.27]}, "splitting_of_top_two_valence_bands_from_its_parents_under_this_strain_eV": 0.063, "small_cells_own_highest_level_above_the_valence_edge_eV": -0.002, "structure_before_relaxing": {"cell_A": [[7.914, 0.0, 0.0], [0.0, 7.914, 0.0], [0.0, 0.0, 11.352]], "symbols": ["Ge", "Si", "Ge", "Ge", "Ge", "Ge", "Ge", "Ge", "Ge", "Ge", "Ge", "Ge", "Ge", "Ge", "Ge", "Ge", "Ge", "Ge", "Ge", "Ge", "Ge", "Ge", "Ge", "Si", "Ge", "Ge", "Ge", "Ge", "Ge", "Ge", "Ge", "Ge"], "positions_A": [[0.0, 0.0, 0.709], [1.978, 0.0, 2.128], [1.978, 1.978, 3.547], [0.0, 1.978, 4.966], [0.0, 0.0, 6.385], [1.978, 0.0, 7.804], [1.978, 1.978, 9.223], [0.0, 1.978, 10.642], [0.0, 3.957, 0.709], [1.978, 3.957, 2.128], [1.978, 5.935, 3.547], [0.0, 5.935, 4.966], [0.0, 3.957, 6.385], [1.978, 3.957, 7.804], [1.978, 5.935, 9.223], [0.0, 5.935, 10.642], [3.957, 0.0, 0.709], [5.935, 0.0, 2.128], [5.935, 1.978, 3.547], [3.957, 1.978, 4.966], [3.957, 0.0, 6.385], [5.935, 0.0, 7.804], [5.935, 1.978, 9.223], [3.957, 1.978, 10.642], [3.957, 3.957, 0.709], [5.935, 3.957, 2.128], [5.935, 5.935, 3.547], [3.957, 5.935, 4.966], [3.957, 3.957, 6.385], [5.935, 3.957, 7.804], [5.935, 5.935, 9.223], [3.957, 5.935, 10.642]]}, "structure_after_relaxing": {"cell_A": [[7.914, 0.0, 0.0], [0.0, 7.914, 0.0], [0.0, 0.0, 11.331]], "symbols": ["Ge", "Si", "Ge", "Ge", "Ge", "Ge", "Ge", "Ge", "Ge", "Ge", "Ge", "Ge", "Ge", "Ge", "Ge", "Ge", "Ge", "Ge", "Ge", "Ge", "Ge", "Ge", "Ge", "Si", "Ge", "Ge", "Ge", "Ge", "Ge", "Ge", "Ge", "Ge"], "positions_A": [[0.027, 0.0, 0.732], [1.983, 0.004, 2.118], [1.979, 1.951, 3.517], [0.005, 1.974, 4.951], [0.0, 0.005, 6.38], [1.983, 0.005, 7.796], [2.006, 1.978, 9.23], [0.004, 1.974, 10.629], [0.0, 3.957, 0.708], [1.983, 3.953, 2.118], [1.983, 5.963, 3.511], [0.005, 5.94, 4.951], [0.005, 3.952, 6.374], [1.983, 3.952, 7.797], [1.979, 5.936, 9.206], [0.004, 5.94, 10.629], [3.93, 0.027, 0.708], [5.931, 0.004, 2.119], [5.935, 1.978, 3.541], [3.952, 1.974, 4.951], [3.957, 0.0, 6.374], [5.931, 0.005, 7.796], [5.908, 1.974, 9.236], [3.953, 1.974, 10.63], [3.956, 3.93, 0.685], [5.93, 3.953, 2.119], [5.931, 5.936, 3.536], [3.952, 5.94, 4.951], [3.952, 3.957, 6.368], [5.931, 3.952, 7.796], [5.935, 5.94, 9.211], [3.953, 5.94, 10.629]]}}, "second_layer": {"material": "Si0.625Ge0.375", "cell": "one special quasirandom structure of 32 atoms", "unstrained_a_by_Vegards_law_A": 5.514, "mean_strain_in_plane_percent": 1.49, "strain_along_growth_axis_percent": -1.35, "mean_tensile_stress_in_plane_GPa": 2.7, "mean_bond_lengths_A": {"Ge–Ge": 2.45, "Si–Ge": 2.409, "Si–Si": 2.374}, "band_gap_eV": {"HSE06": 0.783, "HSE06 with spin–orbit coupling": 0.765}, "HSE06_valleys_above_conduction_edge_eV": {"Δ": [0.29, 0.28, 0.0], "X": [0.39, 0.36, 0.16], "L": [0.65, 0.66, 0.65, 0.65], "Γ": [1.78]}, "splitting_of_top_two_valence_bands_from_its_parents_under_this_strain_eV": 0.161, "small_cells_own_highest_level_above_the_valence_edge_eV": 0.002, "structure_before_relaxing": {"cell_A": [[7.914, 0.0, 0.0], [0.0, 7.914, 0.0], [0.0, 0.0, 10.876]], "symbols": ["Si", "Si", "Si", "Si", "Si", "Si", "Si", "Ge", "Si", "Si", "Si", "Si", "Si", "Si", "Ge", "Ge", "Ge", "Si", "Si", "Si", "Ge", "Si", "Ge", "Ge", "Ge", "Ge", "Ge", "Si", "Ge", "Ge", "Si", "Si"], "positions_A": [[0.0, 0.0, 0.68], [1.978, 0.0, 2.039], [1.978, 1.978, 3.399], [0.0, 1.978, 4.758], [0.0, 0.0, 6.118], [1.978, 0.0, 7.477], [1.978, 1.978, 8.837], [0.0, 1.978, 10.196], [0.0, 3.957, 0.68], [1.978, 3.957, 2.039], [1.978, 5.935, 3.399], [0.0, 5.935, 4.758], [0.0, 3.957, 6.118], [1.978, 3.957, 7.477], [1.978, 5.935, 8.837], [0.0, 5.935, 10.196], [3.957, 0.0, 0.68], [5.935, 0.0, 2.039], [5.935, 1.978, 3.399], [3.957, 1.978, 4.758], [3.957, 0.0, 6.118], [5.935, 0.0, 7.477], [5.935, 1.978, 8.837], [3.957, 1.978, 10.196], [3.957, 3.957, 0.68], [5.935, 3.957, 2.039], [5.935, 5.935, 3.399], [3.957, 5.935, 4.758], [3.957, 3.957, 6.118], [5.935, 3.957, 7.477], [5.935, 5.935, 8.837], [3.957, 5.935, 10.196]]}, "structure_after_relaxing": {"cell_A": [[7.914, 0.0, 0.0], [0.0, 7.914, 0.0], [0.0, 0.0, 10.879]], "symbols": ["Si", "Si", "Si", "Si", "Si", "Si", "Si", "Ge", "Si", "Si", "Si", "Si", "Si", "Si", "Ge", "Ge", "Ge", "Si", "Si", "Si", "Ge", "Si", "Ge", "Ge", "Ge", "Ge", "Ge", "Si", "Ge", "Ge", "Si", "Si"], "positions_A": [[0.008, 0.004, 0.734], [1.953, -0.007, 2.077], [1.968, 1.974, 3.399], [0.004, 1.97, 4.765], [0.008, -0.002, 6.116], [1.952, 0.024, 7.463], [1.963, 1.974, 8.792], [0.038, 1.972, 10.228], [0.029, 3.955, 0.706], [1.954, 3.964, 2.075], [1.964, 5.94, 3.406], [0.037, 5.941, 4.787], [0.028, 3.956, 6.089], [1.952, 3.933, 7.461], [1.989, 5.94, 8.813], [-0.019, 5.944, 10.233], [3.95, -0.022, 0.711], [5.961, 0.025, 2.058], [5.946, 1.953, 3.425], [3.953, 1.97, 4.712], [3.948, 0.003, 6.107], [5.96, -0.029, 7.458], [5.952, 1.953, 8.818], [3.921, 1.971, 10.17], [3.928, 3.981, 0.682], [5.962, 3.93, 2.056], [5.951, 5.961, 3.433], [3.922, 5.942, 4.734], [3.926, 3.952, 6.08], [5.961, 3.987, 7.457], [5.925, 5.961, 8.84], [3.974, 5.945, 10.178]]}}, "superlattice_before_relaxing": {"cell_A": [[7.914, 0.0, 0.0], [0.0, 7.914, 0.0], [0.0, 0.0, 33.315]], "symbols": ["Ge", "Si", "Ge", "Ge", "Ge", "Ge", "Ge", "Ge", "Ge", "Ge", "Ge", "Ge", "Ge", "Ge", "Ge", "Ge", "Ge", "Ge", "Ge", "Ge", "Ge", "Ge", "Ge", "Si", "Ge", "Ge", "Ge", "Ge", "Ge", "Ge", "Ge", "Ge", "Ge", "Si", "Ge", "Ge", "Ge", "Ge", "Ge", "Ge", "Ge", "Ge", "Ge", "Ge", "Ge", "Ge", "Ge", "Ge", "Si", "Si", "Si", "Si", "Si", "Si", "Si", "Ge", "Si", "Si", "Si", "Si", "Si", "Si", "Ge", "Ge", "Ge", "Si", "Si", "Si", "Ge", "Si", "Ge", "Ge", "Ge", "Ge", "Ge", "Si", "Ge", "Ge", "Si", "Si", "Si", "Si", "Si", "Si", "Si", "Si", "Si", "Si", "Ge", "Si", "Si", "Si", "Ge", "Ge", "Ge", "Si"], "positions_A": [[0.027, 0.0, 0.732], [1.983, 0.004, 2.118], [1.979, 1.951, 3.517], [0.005, 1.974, 4.951], [0.0, 0.005, 6.38], [1.983, 0.005, 7.796], [2.006, 1.978, 9.23], [0.004, 1.974, 10.629], [0.0, 3.957, 0.708], [1.983, 3.953, 2.118], [1.983, 5.963, 3.511], [0.005, 5.94, 4.951], [0.005, 3.952, 6.374], [1.983, 3.952, 7.797], [1.979, 5.936, 9.206], [0.004, 5.94, 10.629], [3.93, 0.027, 0.708], [5.931, 0.004, 2.119], [5.935, 1.978, 3.541], [3.952, 1.974, 4.951], [3.957, 0.0, 6.374], [5.931, 0.005, 7.796], [5.908, 1.974, 9.236], [3.953, 1.974, 10.63], [3.956, 3.93, 0.685], [5.93, 3.953, 2.119], [5.931, 5.936, 3.536], [3.952, 5.94, 4.951], [3.952, 3.957, 6.368], [5.931, 3.952, 7.796], [5.935, 5.94, 9.211], [3.953, 5.94, 10.629], [0.027, 0.0, 12.063], [1.983, 0.004, 13.449], [1.979, 1.951, 14.848], [0.005, 1.974, 16.282], [0.0, 3.957, 12.039], [1.983, 3.953, 13.449], [1.983, 5.963, 14.842], [0.005, 5.94, 16.282], [3.93, 0.027, 12.039], [5.931, 0.004, 13.45], [5.935, 1.978, 14.873], [3.952, 1.974, 16.282], [3.956, 3.93, 12.016], [5.93, 3.953, 13.45], [5.931, 5.936, 14.867], [3.952, 5.94, 16.283], [0.008, 0.004, 17.73], [1.953, 7.907, 19.073], [1.968, 1.974, 20.396], [0.004, 1.97, 21.762], [0.008, 7.912, 23.112], [1.952, 0.024, 24.459], [1.963, 1.974, 25.789], [0.038, 1.972, 27.225], [0.029, 3.955, 17.703], [1.954, 3.964, 19.071], [1.964, 5.94, 20.402], [0.037, 5.941, 21.783], [0.028, 3.956, 23.086], [1.952, 3.933, 24.458], [1.989, 5.94, 25.81], [7.895, 5.944, 27.23], [3.95, 7.892, 17.708], [5.961, 0.025, 19.055], [5.946, 1.953, 20.422], [3.953, 1.97, 21.709], [3.948, 0.003, 23.104], [5.96, 7.885, 24.454], [5.952, 1.953, 25.814], [3.921, 1.971, 27.166], [3.928, 3.981, 17.679], [5.962, 3.93, 19.052], [5.951, 5.961, 20.43], [3.922, 5.942, 21.731], [3.926, 3.952, 23.076], [5.961, 3.987, 24.454], [5.925, 5.961, 25.836], [3.974, 5.945, 27.174], [0.008, 0.004, 28.609], [1.953, 7.907, 29.952], [1.968, 1.974, 31.275], [0.004, 1.97, 32.641], [0.029, 3.955, 28.582], [1.954, 3.964, 29.95], [1.964, 5.94, 31.281], [0.037, 5.941, 32.662], [3.95, 7.892, 28.587], [5.961, 0.025, 29.934], [5.946, 1.953, 31.301], [3.953, 1.97, 32.588], [3.928, 3.981, 28.558], [5.962, 3.93, 29.931], [5.951, 5.961, 31.309], [3.922, 5.942, 32.61]]}, "superlattice_after_relaxing": {"cell_A": [[7.914, 0.0, 0.0], [0.0, 7.914, 0.0], [0.0, 0.0, 33.315]], "symbols": ["Ge", "Si", "Ge", "Ge", "Ge", "Ge", "Ge", "Ge", "Ge", "Ge", "Ge", "Ge", "Ge", "Ge", "Ge", "Ge", "Ge", "Ge", "Ge", "Ge", "Ge", "Ge", "Ge", "Si", "Ge", "Ge", "Ge", "Ge", "Ge", "Ge", "Ge", "Ge", "Ge", "Si", "Ge", "Ge", "Ge", "Ge", "Ge", "Ge", "Ge", "Ge", "Ge", "Ge", "Ge", "Ge", "Ge", "Ge", "Si", "Si", "Si", "Si", "Si", "Si", "Si", "Ge", "Si", "Si", "Si", "Si", "Si", "Si", "Ge", "Ge", "Ge", "Si", "Si", "Si", "Ge", "Si", "Ge", "Ge", "Ge", "Ge", "Ge", "Si", "Ge", "Ge", "Si", "Si", "Si", "Si", "Si", "Si", "Si", "Si", "Si", "Si", "Ge", "Si", "Si", "Si", "Ge", "Ge", "Ge", "Si"], "positions_A": [[0.038, 0.006, 0.707], [1.98, 0.006, 2.113], [1.979, 1.952, 3.509], [0.003, 1.975, 4.94], [-0.001, 0.006, 6.375], [1.984, 0.006, 7.794], [2.008, 1.979, 9.233], [0.004, 1.974, 10.633], [0.005, 3.951, 0.675], [1.981, 3.95, 2.103], [1.98, 5.961, 3.5], [0.005, 5.939, 4.945], [0.004, 3.951, 6.37], [1.984, 3.951, 7.794], [1.98, 5.936, 9.208], [0.003, 5.94, 10.631], [3.919, 0.007, 0.697], [5.933, 0.001, 2.095], [5.935, 1.978, 3.521], [3.954, 1.975, 4.94], [3.958, 0.0, 6.367], [5.931, 0.006, 7.795], [5.907, 1.975, 9.238], [3.954, 1.975, 10.637], [3.952, 3.95, 0.664], [5.933, 3.956, 2.093], [5.934, 5.936, 3.521], [3.952, 5.939, 4.939], [3.954, 3.957, 6.361], [5.931, 3.952, 7.795], [5.934, 5.94, 9.213], [3.954, 5.94, 10.635], [0.026, -0.0, 12.067], [1.98, 0.004, 13.451], [1.971, 1.945, 14.854], [0.016, 1.97, 16.317], [0.0, 3.958, 12.046], [1.981, 3.953, 13.461], [1.976, 5.969, 14.851], [0.011, 5.944, 16.316], [3.932, 0.028, 12.049], [5.934, 0.006, 13.465], [5.944, 1.978, 14.897], [3.942, 1.969, 16.283], [3.957, 3.93, 12.027], [5.934, 3.952, 13.465], [5.939, 5.937, 14.886], [3.948, 5.946, 16.287], [0.004, 0.003, 17.707], [1.942, 7.916, 19.065], [1.961, 1.972, 20.4], [0.002, 1.97, 21.767], [0.007, 7.91, 23.113], [1.952, 0.024, 24.458], [1.961, 1.974, 25.788], [0.039, 1.972, 27.23], [0.037, 3.955, 17.677], [1.942, 3.955, 19.072], [1.96, 5.941, 20.392], [0.039, 5.941, 21.782], [0.029, 3.958, 23.086], [1.953, 3.932, 24.457], [1.989, 5.94, 25.811], [7.895, 5.944, 27.236], [3.953, 7.917, 17.726], [5.972, 0.023, 19.053], [5.952, 1.954, 20.416], [3.955, 1.969, 21.702], [3.948, 0.003, 23.1], [5.959, 7.884, 24.454], [5.952, 1.952, 25.815], [3.919, 1.97, 27.167], [3.919, 3.955, 17.694], [5.973, 3.932, 19.04], [5.954, 5.96, 20.427], [3.919, 5.942, 21.723], [3.925, 3.952, 23.071], [5.961, 3.988, 24.453], [5.926, 5.962, 25.838], [3.974, 5.944, 27.175], [0.009, 0.004, 28.619], [1.957, 7.904, 29.963], [1.976, 1.979, 31.276], [0.01, 1.969, 32.621], [0.027, 3.955, 28.591], [1.957, 3.967, 29.953], [1.971, 5.935, 31.296], [0.033, 5.944, 32.653], [3.948, 7.89, 28.589], [5.957, 0.026, 29.936], [5.938, 1.946, 31.313], [3.946, 1.968, 32.611], [3.929, 3.981, 28.559], [5.958, 3.93, 29.944], [5.943, 5.968, 31.317], [3.925, 5.944, 32.636]]}, "run_times": ["r²SCAN+rVV10 relaxation of a strained layer in VASP, 2 runs (32 atoms): 1,139 to 2,419 s each on 16 vCPUs (AMD EPYC).", "r²SCAN and HSE06 levels of a strained layer in VASP, 2 runs (32 atoms): 984 to 2,617 s each on 16 vCPUs (Intel Xeon).", "r²SCAN levels of a strained layer, without and with spin–orbit coupling, in VASP, 2 runs (32 atoms): 597 to 1,389 s each on 16 vCPUs (AMD EPYC, Intel Xeon).", "r²SCAN relaxation of the superlattice in VASP (96 atoms): 807 s on 60 vCPUs (Intel Xeon)."]}